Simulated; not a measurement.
{"formula": "La2MgAu3Al4", "space_group": "P-4m2", "property": "optical response and colour of a metal", "method": {"name": "r²SCAN", "program": "dft", "known_error": "In our tests on 21 metals, its reflectance near 633 nm missed the measured one by 4 percentage points in the median, but by 19 to 28 in copper, TiN and AuAl₂, and in an earlier test by 38 in VN."}, "notes": ["The spectrum is that of independent particles, without local fields or spin–orbit coupling. The free electrons' damping isn't calculated, but taken as 0.1 eV. The transitions between bands are smeared by 0.1 eV, and their lifetimes, which would smooth peaks and dips, are left out.", "A reflectance is a flat surface's at normal incidence, and the colour is that of its mirror reflection in daylight. They and ε are means over polarisations. The film is free-standing and has that mean ε, and the sunlight is AM1.5G. The sphere is far smaller than the wavelength, and a value for a range is a mean over photon energy. The dip is the lowest clear local minimum from 390 to 750 nm, and its place is only rough.", "r²SCAN puts the filled d bands of Au too high, so any transitions from them begin too low, in a true metal by some tenths of an eV. r²SCAN misplaces the f levels of La, so the transitions from or to them are unreliable.", "The lowest plasmon is taken as the first energy at which ε₁ rises through zero with an ε₂ under 2, or under 5 if that zero is sharp. The strongest peak of energy loss can lie far higher. Over 8 eV ε₁ often grazes zero, so the plasmon can be many eV wide, and another zero could have counted. Its energy hasn't been tested against measurement."], "values": {"unscreened_plasma_energy_of_free_electrons_eV": 4.6, "least_unscreened_plasma_energy_over_polarisations_eV": 3.67, "polarisation_of_plasmon_and_onset": "across c", "lowest_plasmon_eV": 12.88, "interband_onset_eV": null, "reflectance_percent": {"450 nm": 51, "550 nm": 50, "633 nm": 48, "650 nm": 48}, "permittivity_at_633_nm": {"ε1": 0.86, "ε2": 15}, "dip_in_reflectance": {"wavelength_nm": 620, "reflectance_percent": 48}, "interband_ε2": {"0.5 eV": 49, "0.75 eV": 35, "1 eV": 21, "1.25 eV": 18, "1.5 eV": 16, "2 eV": 15, "3 eV": 10, "5 eV": 8.6}, "colour_CIELAB": {"L*": 76, "a*": -2, "b*": -1, "C*": 3}, "sunlight_absorbed_by_an_opaque_piece_percent": 42, "daylight_through_a_10_nm_film_percent": 27, "width_of_hyperbolic_range_eV": 0.0, "absorption_of_a_small_sphere_in_water_um2_per_um3": {"400 to 700 nm": 19, "700 to 1350 nm": 7.7}, "mean_interband_ε2_from_800_to_2500_nm": 26}, "structure": {"cell": {"a": 4.405, "c": 10.966}, "sites": [["La", "2g", 0, 0.5, 0.2561], ["Mg", "1a", 0, 0, 0], ["Au", "1b", 0.5, 0.5, 0], ["Au", "2g", 0, 0.5, 0.6252], ["Al", "1c", 0.5, 0.5, 0.5], ["Al", "1d", 0, 0, 0.5], ["Al", "2g", 0, 0.5, 0.8558]], "relaxed_in": "r²SCAN", "starting_structure": "a calculated one from the Alexandria database"}, "ground_state": {"method": "r²SCAN", "program": "dft", "energy_above_hull_meV_per_atom": 20, "magnetic_order": "none"}, "notes_on_the_results": {"notes": ["The free electrons' plasma energy is 4.60 eV (5.0 across c and 3.7 along c). The plasmon is given for light polarised across c, where the crystal conducts best. That polarisation's ε₁ first rises through zero at 1.86 eV, but with an ε₂ of 15 that is too damped to count as a plasmon. The lowest zero that is sharp, or has little loss, is the plasmon at 12.88 eV.", "Up to 8 eV, the mean ε₂ of the transitions between bands has a local peak of 11 at 4.5 eV. For light polarised across c, the ε₂ of the transitions between bands is already over 1 at 0.3 eV, the lowest energy that is looked at, so no onset is given. A clear window, in which it stays under 1 just above the plasmon, is looked for only where the plasmon lies under 5 eV.", "The absorption of a small sphere of it in water has no strong, clear peak between 0.5 and 5 eV, but rises to 62 μm² per μm³ by 5 eV. The sphere's plasmon needs ε₁ near −3.5 and a small ε₂.", "From 3.30 eV to 3.84 eV, ε₁ is negative for one polarisation and positive for another, and that is the widest of several such stretches. But to count as hyperbolic it has to be larger in size than ε₂ in both, and no such range is 0.05 eV wide. Within that stretch it comes nearest at 3.59 eV, where ε is 0.93 + 9.4i across c and −0.91 + 9.3i along c."]}, "run_times": {"this_property": ["r²SCAN single point with independent-particle optics (10 atoms, 294 k-points, 147-point k-mesh for the optics, 138 bands, k·p interpolation between the k-points): 88 s on 4 vCPUs (AMD EPYC)."]}}